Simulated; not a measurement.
{"formula": "K2MgCl4", "space_group": "I4/mmm", "property": "lattice thermal conductivity", "of": {"temperature_K": 300}, "method": {"name": "harmonic phonons by finite displacements in r²SCAN+rVV10", "program": "Our DFT code for the forces and phonopy 4.13 for the interpolation, with our own scripts for the force constants and sums", "known_error": "In our tests of r²SCAN, 11 of 136 crystals with a measured structure had an imaginary mode, and in 7 crystals whose lowest mode was at 20i to 73i cm⁻¹, VASP's lay within 9 cm⁻¹ of it."}, "notes": ["Wavevectors q are in the reciprocal axes of the conventional cell.", "The remaining notes are on the crystal's structure and ground state.", "The gap of a halide in r²SCAN+rVV10 is typically 25 to 35% too narrow, by our tests."], "caution": "The crystal's structure or ground state is in some doubt; see the notes after the results.", "structure": {"cell": {"a": 4.896, "c": 15.502}, "sites": [["K", "4e", 0, 0, 0.3583], ["Mg", "2a", 0, 0, 0], ["Cl", "4c", 0, 0.5, 0], ["Cl", "4e", 0, 0, 0.1612]], "relaxed_in": "r²SCAN+rVV10", "starting_structure": "a calculated one from the Materials Project"}, "values": {"conductivity_W_per_m_K": null}, "ground_state": {"method": "r²SCAN+rVV10", "program": "our DFT code", "energy_above_hull_meV_per_atom": 14, "magnetic_order": "none"}, "notes_on_the_results": {"notes": ["No conductivity was calculated, since the Boltzmann equation needs every phonon to be real.", "There are imaginary modes at 2 of the 10 wavevectors that were calculated. The lowest calculated mode is 25i cm⁻¹ at q = (1/2, 1/2, 0). It has 84% of its kinetic energy on Cl and 16% on K. Cl moves furthest. So the crystal would distort at 0 K, unless zero-point motion prevents it. Heat can make such a structure stable, which harmonic phonons can't show.", "The remaining notes are on the crystal's structure and ground state.", "Only estimates put some other structures of this formula higher, so one may still be lower. They rest partly on a stored DFT result in ABINIT's r²SCAN, shifted by a fit to the scale of our DFT code's r²SCAN+rVV10, and partly on a structure that a learned potential relaxed, and DFT didn't."]}, "run_times": {"this_property": ["Our DFT code, r²SCAN+rVV10 single point, 36 runs: from 6 s (7 atoms, 128 k-points) to 1.8 min (28 atoms, 32 k-points) on 4 vCPUs, summing to 23 min.", "Our DFT code, r²SCAN+rVV10 single point, 10 runs: from 9 s (14 atoms, 64 k-points) to 21 s (28 atoms, 32 k-points) on 16 vCPUs, summing to 2.5 min.", "Our DFT code, r²SCAN+rVV10 single point, 3 runs (28 atoms, 32 k-points): 3 s each on one H100 GPU, summing to 9 s.", "Our DFT code, r²SCAN DFPT permittivity and Born charges with their ground state (7 atoms, 75 k-points, further k-points of its own for the field's response): 11 s on 4 vCPUs (AMD EPYC 9R45).", "phonopy, phonon spectrum and thermal properties from given force constants (7 atoms): 2 s on 4 vCPUs (AMD EPYC).", "phonopy, phonon density of states from given force constants (7 atoms): 2 s on 4 vCPUs (AMD EPYC).", "Together these used 2.2 vCPU-hours and 9 s of an H100."]}}